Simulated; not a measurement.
{"formula": "InGa2Bi2", "space_group": "P4/mbm", "property": "orbital make-up of the electronic states", "method": {"name": "r²SCAN+rVV10, with Löwdin's projections of the states", "program": "our DFT code", "known_error": "In our tests on 61 crystals, our DFT code and VASP agreed within 0.05 eV on a centre and 1 point on a share nine times in ten, but another choice of orbitals often changes a share by 10 to 60% of itself, and typically moves a centre by 0.1 eV, or by 0.3 for an early metal's d and 0.7 for a metal's p."}, "notes": ["Our DFT code projects the states on free atoms' orbitals, made orthogonal by Löwdin's method, and our own script averages over energy, so counts and shares are approximate.", "A shell's centre is the mean energy of the middle 80% of its filled states, over all its element's atoms, and its marks are the means around their 10% and 90% points. Its count includes its share of the bonds, so a formally empty shell has one too.", "Energies are from the Fermi level, and states are counted down to −17 eV. A shell may have gaps between its marks, so its centre is a mean and needn't be a level. Weight in a distant band can pull a mark far out, and the centre too.", "Densities of states are of both spins, and are converged to about 5%, except beside narrow peaks and in dips. Those at the Fermi level are averaged over about 0.1 eV, so beside a steep edge they take in its tail.", "The rest of the states lies in shells that aren't named, such as most elements' outer s, or in no orbital, as between the atoms.", "These states are calculated without spin–orbit coupling, which would split Bi 6p and In 5p."], "values": {"filled_shells": {"In 5s": {"electrons_per_atom": 1.6, "centre_eV": -4.15, "lower_mark_eV": -6.9, "upper_mark_eV": -0.9}, "In 5p": {"electrons_per_atom": 1.4, "centre_eV": null, "lower_mark_eV": null, "upper_mark_eV": -0.7}, "Ga 4s": {"electrons_per_atom": 1.4, "centre_eV": -5.36, "lower_mark_eV": -9.0, "upper_mark_eV": -1.3}, "Ga 4p": {"electrons_per_atom": 1.9, "centre_eV": null, "lower_mark_eV": null, "upper_mark_eV": -0.7}, "Bi 6s": {"electrons_per_atom": 1.7, "centre_eV": -10.62, "lower_mark_eV": -12.5, "upper_mark_eV": -4.5}, "Bi 6p": {"electrons_per_atom": 2.9, "centre_eV": -2.98, "lower_mark_eV": -7.1, "upper_mark_eV": -0.6}}, "states_at_the_fermi_level_per_eV_per_atom": 0.4, "mean_states_per_eV_per_atom_in_ranges_from_the_fermi_level": {"−1.5 to 0 eV": 0.5, "−0.3 to 0 eV": 0.37, "0 to 0.3 eV": 0.46, "0 to 1.5 eV": 0.47}, "shares_at_the_fermi_level_percent": {"Bi 6p": 43, "Ga 4p": 24, "In 5p": 12, "Ga 4s": 11, "In 5s": 5, "Bi 6s": 3, "the rest": 3}, "states_at_the_fermi_level_per_eV_per_atom_of_its_element": {"In 5s": 0.092, "In 5p": 0.23, "Ga 4s": 0.11, "Ga 4p": 0.23, "Bi 6s": 0.034, "Bi 6p": 0.43}}, "structure": {"cell": {"a": 8.178, "c": 3.819}, "sites": [["In", "2a", 0, 0, 0], ["Ga", "4g", 0.1303, 0.6303, 0], ["Bi", "4h", 0.3398, 0.8398, 0.5]], "relaxed_in": "r²SCAN+rVV10", "starting_structure": "a calculated one from the Alexandria database"}, "ground_state": {"method": "r²SCAN+rVV10", "program": "our DFT code", "energy_above_hull_meV_per_atom": 174, "magnetic_order": "none"}, "notes_on_the_results": {"notes": ["Part of In 5p lies far down, among the s bands, which pull its lower mark down to −10.8 eV, and can pull its centre too, which comes out at −3.85 eV, so neither is given as a value.", "Part of Ga 4p lies far down, among the s bands, which pull its lower mark down to −11.6 eV, and can pull its centre too, which comes out at −4.13 eV, so neither is given as a value.", "Within 1.5 eV of the Fermi level the density of states, per eV and atom and averaged over about 0.1 eV, is highest (0.62) at −0.65 eV. Within 1.5 eV of the Fermi level it is lowest (0.36) at −0.15 eV."]}, "run_times": {"this_property": ["Our DFT code, r²SCAN+rVV10 single point with density of states (10 atoms, 225 k-points, 1,088-point k-mesh for the density of states): 23 s on 16 vCPUs (AMD EPYC)."]}}